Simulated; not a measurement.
{"series": "Ions by the loss of Cl from MCpCl, in the gas", "what_changes": "the central atom, M", "about": "These values are gathered from the members' own records, and the series may have further members that aren't given here. A pair of members is compared in the methods that have both. The methods disagree on it if two put it in opposite orders, each by more than any stated margin, and it's otherwise too close to tell if one is within that margin. Signs are counted likewise. A percentage is null where the mean size is within the margin. Agreement between methods doesn't show that they're right.", "quantities": [{"quantity": "the threshold at 0 K of dissociative attachment, with the electron on what is lost, in eV", "methods_and_checks": ["A threshold is the least energy that an electron has to bring for the parts at rest, with no barrier or resonance calculated, and a negative one means that the step gives out energy. Single points in PySCF, in a triple-zeta basis with diffuse functions (quadruple zeta for CCSD(T)), on ωB97X-D3(BJ) structures, with a shared spin–orbit shift and, unless the value is vertical, zero-point energy. A member may never have been made. Each ion has the lowest form that any start reached. Other isomers weren't searched for, and may lie lower. Thresholds of attachment aren't checked against measurements."], "members": [{"member": "e⁻ + MgCpCl → MgCp + Cl⁻", "ωB97M-V": 1.4, "PBE0-D3(BJ)": 1.25, "r²SCAN-D4": 1.27, "B2GP-PLYP-D3(BJ)": 1.33, "CCSD(T)": 1.35}, {"member": "e⁻ + TiCpCl → TiCp + Cl⁻", "note": "The doublet of TiCp lies too close to its quartet to be sure of its spin.", "ωB97M-V": 1.96, "PBE0-D3(BJ)": 1.92, "r²SCAN-D4": 1.95, "B2GP-PLYP-D3(BJ)": 1.98, "CCSD(T)": 1.99}, {"member": "e⁻ + ZrCpCl → ZrCp + Cl⁻", "note": "The doublet of ZrCp lies too close to its quartet to be sure of its spin.", "ωB97M-V": 2.05, "PBE0-D3(BJ)": 1.95, "r²SCAN-D4": 1.97, "B2GP-PLYP-D3(BJ)": 2.24, "CCSD(T)": 2.14}, {"member": "e⁻ + HfCpCl → HfCp + Cl⁻", "note": "The methods disagree on the spin of HfCpCl: the triplet is lower in r²SCAN-D4, by up to 0.03 eV. The relaxed HfCpCl is taken as the singlet in every method. In ωB97M-V, HfCpCl is a mixture of spins (⟨S²⟩ is 0.45, against 0.00 for a pure singlet), and no energy is corrected for that. Its own record has more doubts.", "ωB97M-V": 1.92, "PBE0-D3(BJ)": 1.95, "r²SCAN-D4": 2.01, "B2GP-PLYP-D3(BJ)": 2.01, "CCSD(T)": 1.8}, {"member": "e⁻ + MoCpCl → MoCp + Cl⁻", "ωB97M-V": 1.72, "PBE0-D3(BJ)": 1.76, "r²SCAN-D4": 1.7, "B2GP-PLYP-D3(BJ)": 1.98, "CCSD(T)": 1.88}, {"member": "e⁻ + FeCpCl → FeCp + Cl⁻", "note": "The quartet of FeCp lies too close to its sextet to be sure of its spin.", "ωB97M-V": 1.32, "PBE0-D3(BJ)": 1.21, "r²SCAN-D4": 1.22, "B2GP-PLYP-D3(BJ)": 1.21, "CCSD(T)": 1.23}, {"member": "e⁻ + RuCpCl → RuCp + Cl⁻", "ωB97M-V": 1.26, "PBE0-D3(BJ)": 1.37, "r²SCAN-D4": 1.52, "B2GP-PLYP-D3(BJ)": 1.5, "CCSD(T)": 1.55}, {"member": "e⁻ + ZnCpCl → ZnCp + Cl⁻", "ωB97M-V": 0.81, "PBE0-D3(BJ)": 0.8, "r²SCAN-D4": 0.76, "B2GP-PLYP-D3(BJ)": 0.78, "CCSD(T)": 0.88}, {"member": "e⁻ + AlCpCl → AlCp + Cl⁻", "ωB97M-V": -0.93, "PBE0-D3(BJ)": -0.64, "r²SCAN-D4": -0.5, "B2GP-PLYP-D3(BJ)": -0.77, "CCSD(T)": -0.82}, {"member": "e⁻ + SiCpCl → SiCp + Cl⁻", "ωB97M-V": 1.03, "PBE0-D3(BJ)": 0.94, "r²SCAN-D4": 0.89, "B2GP-PLYP-D3(BJ)": 0.99, "CCSD(T)": 0.96}], "agreement": {"margin": 0.05, "all methods": {"on_each_member's_sign": {"agree": 10, "disagree": 0}, "on_each_pair's_order": {"agree": 37, "disagree": 4, "too_close_to_tell": 4}}, "PBE0-D3(BJ) against ωB97M-V": {"on_each_member's_sign": {"agree": 10, "disagree": 0}, "on_each_pair's_order": {"agree": 39, "disagree": 2, "too_close_to_tell": 4}, "mean_difference": -0.003, "mean_absolute_difference_as_percent_of_the_mean_size": 6.7, "mean_absolute_difference_in_changes_between_members_as_percent_of_their_mean_size": 16.2}, "r²SCAN-D4 against ωB97M-V": {"on_each_member's_sign": {"agree": 10, "disagree": 0}, "on_each_pair's_order": {"agree": 39, "disagree": 2, "too_close_to_tell": 4}, "mean_difference": 0.025, "mean_absolute_difference_as_percent_of_the_mean_size": 9.1, "mean_absolute_difference_in_changes_between_members_as_percent_of_their_mean_size": 22.2}, "B2GP-PLYP-D3(BJ) against ωB97M-V": {"on_each_member's_sign": {"agree": 10, "disagree": 0}, "on_each_pair's_order": {"agree": 40, "disagree": 2, "too_close_to_tell": 3}, "mean_difference": 0.071, "mean_absolute_difference_as_percent_of_the_mean_size": 8.4, "mean_absolute_difference_in_changes_between_members_as_percent_of_their_mean_size": 17.9}, "CCSD(T) against ωB97M-V": {"on_each_member's_sign": {"agree": 10, "disagree": 0}, "on_each_pair's_order": {"agree": 41, "disagree": 3, "too_close_to_tell": 1}, "mean_difference": 0.042, "mean_absolute_difference_as_percent_of_the_mean_size": 7.5, "mean_absolute_difference_in_changes_between_members_as_percent_of_their_mean_size": 16.7}}}, {"quantity": "the threshold at 0 K of dissociative ionisation, in eV", "methods_and_checks": ["A threshold is the least energy that an electron has to bring for the parts at rest, with no barrier or resonance calculated, and a negative one means that the step gives out energy. Single points in PySCF, in a triple-zeta basis with diffuse functions (quadruple zeta for CCSD(T)), on ωB97X-D3(BJ) structures, with a shared spin–orbit shift and, unless the value is vertical, zero-point energy. A member may never have been made. Each ion has the lowest form that any start reached. Other isomers weren't searched for, and may lie lower. The check that follows covers only the members that are marked as within it. On 16 measured thresholds of dissociative ionisation (of halomethanes, three hydrides and three carbonyls), ωB97M-V is off by a mean of 0.25 eV (2.1%), which passes the limit of 3% that was set beforehand, as do its trends."], "members": [{"member": "e⁻ + MgCpCl → MgCp⁺ + Cl + 2 e⁻", "ωB97M-V": 11.42, "PBE0-D3(BJ)": 11.4, "r²SCAN-D4": 11.46, "B2GP-PLYP-D3(BJ)": 11.42, "CCSD(T)": 11.45}, {"member": "e⁻ + TiCpCl → TiCp⁺ + Cl + 2 e⁻", "ωB97M-V": 10.95, "PBE0-D3(BJ)": 10.94, "r²SCAN-D4": 11.05, "B2GP-PLYP-D3(BJ)": 11.02, "CCSD(T)": 11.09}, {"member": "e⁻ + ZrCpCl → ZrCp⁺ + Cl + 2 e⁻", "ωB97M-V": 10.98, "PBE0-D3(BJ)": 10.95, "r²SCAN-D4": 11.04, "B2GP-PLYP-D3(BJ)": 11.07, "CCSD(T)": 11.1}, {"member": "e⁻ + HfCpCl → HfCp⁺ + Cl + 2 e⁻", "note": "The methods disagree on the spin of HfCpCl: the triplet is lower in r²SCAN-D4, by up to 0.03 eV. The relaxed HfCpCl is taken as the singlet in every method. The methods disagree on the spin of HfCp⁺: the triplet is lower in PBE0-D3(BJ) and r²SCAN-D4, by up to 0.08 eV. The relaxed HfCp⁺ is taken as the singlet in every method. Its own record has more doubts.", "ωB97M-V": 11.48, "PBE0-D3(BJ)": 11.37, "r²SCAN-D4": 11.48, "B2GP-PLYP-D3(BJ)": 11.45, "CCSD(T)": 11.48}, {"member": "e⁻ + MoCpCl → MoCp⁺ + Cl + 2 e⁻", "ωB97M-V": 11.06, "PBE0-D3(BJ)": 11.07, "r²SCAN-D4": 11.2, "B2GP-PLYP-D3(BJ)": 11.12, "CCSD(T)": 11.17}, {"member": "e⁻ + FeCpCl → FeCp⁺ + Cl + 2 e⁻", "ωB97M-V": 11.4, "PBE0-D3(BJ)": 11.35, "r²SCAN-D4": 11.46, "B2GP-PLYP-D3(BJ)": 11.39, "CCSD(T)": 11.48}, {"member": "e⁻ + RuCpCl → RuCp⁺ + Cl + 2 e⁻", "ωB97M-V": 10.58, "PBE0-D3(BJ)": 10.62, "r²SCAN-D4": 10.82, "B2GP-PLYP-D3(BJ)": 10.61, "CCSD(T)": 10.72}, {"member": "e⁻ + ZnCpCl → ZnCp⁺ + Cl + 2 e⁻", "ωB97M-V": 11.86, "PBE0-D3(BJ)": 11.87, "r²SCAN-D4": 12.07, "B2GP-PLYP-D3(BJ)": 11.83, "CCSD(T)": 11.89}, {"member": "e⁻ + AlCpCl → AlCp⁺ + Cl + 2 e⁻", "ωB97M-V": 10.34, "PBE0-D3(BJ)": 10.35, "r²SCAN-D4": 10.41, "B2GP-PLYP-D3(BJ)": 10.3, "CCSD(T)": 10.34}, {"member": "e⁻ + SiCpCl → SiCp⁺ (rearranged) + Cl + 2 e⁻", "note": "SiCp⁺ has 2 new Si–C contacts at a bonding distance (2.14 Å). So this value isn't comparable with an intact ion's.", "ωB97M-V": 9.39, "PBE0-D3(BJ)": 9.48, "r²SCAN-D4": 9.57, "B2GP-PLYP-D3(BJ)": 9.44, "CCSD(T)": 9.43}], "agreement": {"margin": 0.05, "all methods": {"on_each_member's_sign": {"agree": 10, "disagree": 0}, "on_each_pair's_order": {"agree": 40, "disagree": 0, "too_close_to_tell": 5}}, "PBE0-D3(BJ) against ωB97M-V": {"on_each_member's_sign": {"agree": 10, "disagree": 0}, "on_each_pair's_order": {"agree": 41, "disagree": 0, "too_close_to_tell": 4}, "mean_difference": -0.006, "mean_absolute_difference_as_percent_of_the_mean_size": 0.3, "mean_absolute_difference_in_changes_between_members_as_percent_of_their_mean_size": 7.6}, "r²SCAN-D4 against ωB97M-V": {"on_each_member's_sign": {"agree": 10, "disagree": 0}, "on_each_pair's_order": {"agree": 41, "disagree": 0, "too_close_to_tell": 4}, "mean_difference": 0.11, "mean_absolute_difference_as_percent_of_the_mean_size": 1.0, "mean_absolute_difference_in_changes_between_members_as_percent_of_their_mean_size": 11.8}, "B2GP-PLYP-D3(BJ) against ωB97M-V": {"on_each_member's_sign": {"agree": 10, "disagree": 0}, "on_each_pair's_order": {"agree": 41, "disagree": 0, "too_close_to_tell": 4}, "mean_difference": 0.019, "mean_absolute_difference_as_percent_of_the_mean_size": 0.4, "mean_absolute_difference_in_changes_between_members_as_percent_of_their_mean_size": 7.1}, "CCSD(T) against ωB97M-V": {"on_each_member's_sign": {"agree": 10, "disagree": 0}, "on_each_pair's_order": {"agree": 41, "disagree": 0, "too_close_to_tell": 4}, "mean_difference": 0.069, "mean_absolute_difference_as_percent_of_the_mean_size": 0.6, "mean_absolute_difference_in_changes_between_members_as_percent_of_their_mean_size": 8.3}}}, {"quantity": "the threshold at 0 K of dissociative attachment, with the electron on what remains, in eV", "methods_and_checks": ["A threshold is the least energy that an electron has to bring for the parts at rest, with no barrier or resonance calculated, and a negative one means that the step gives out energy. Single points in PySCF, in a triple-zeta basis with diffuse functions (quadruple zeta for CCSD(T)), on ωB97X-D3(BJ) structures, with a shared spin–orbit shift and, unless the value is vertical, zero-point energy. A member may never have been made. Each ion has the lowest form that any start reached. Other isomers weren't searched for, and may lie lower. Thresholds of attachment aren't checked against measurements."], "members": [{"ωB97M-V": 3.94, "PBE0-D3(BJ)": 3.87, "r²SCAN-D4": 4.1, "B2GP-PLYP-D3(BJ)": 3.91, "CCSD(T)": 3.93}, {"note": "The methods disagree on the spin of TiCp⁻: the quintet is lower in PBE0-D3(BJ) and r²SCAN-D4, by up to 0.15 eV. The relaxed TiCp⁻ is taken as the triplet in every method. In r²SCAN-D4, TiCp⁻ slid away from the electronic state that it started in.", "ωB97M-V": 5.0, "PBE0-D3(BJ)": 5.11, "r²SCAN-D4": 5.14, "B2GP-PLYP-D3(BJ)": 5.05, "CCSD(T)": 4.92}, {"note": "In ωB97M-V, ZrCp⁻ is a mixture of spins (⟨S²⟩ is 2.20, against 2.00 for a pure triplet), and no energy is corrected for that.", "ωB97M-V": 4.99, "PBE0-D3(BJ)": 4.86, "r²SCAN-D4": 4.9, "B2GP-PLYP-D3(BJ)": 5.07, "CCSD(T)": 4.78}, {"note": "The methods disagree on the spin of HfCpCl: the triplet is lower in r²SCAN-D4, by up to 0.03 eV. The relaxed HfCpCl is taken as the singlet in every method. In ωB97M-V, HfCpCl is a mixture of spins (⟨S²⟩ is 0.45, against 0.00 for a pure singlet), and no energy is corrected for that. Its own record has more doubts.", "ωB97M-V": 5.28, "PBE0-D3(BJ)": 4.98, "r²SCAN-D4": 5.04, "B2GP-PLYP-D3(BJ)": 5.23, "CCSD(T)": 4.93}, {"ωB97M-V": 4.36, "PBE0-D3(BJ)": 4.31, "r²SCAN-D4": 4.21, "B2GP-PLYP-D3(BJ)": 4.54, "CCSD(T)": 4.28}, {"ωB97M-V": 4.04, "PBE0-D3(BJ)": 4.09, "r²SCAN-D4": 3.97, "B2GP-PLYP-D3(BJ)": 4.07, "CCSD(T)": 3.98}, {"note": "The methods disagree on the spin of RuCp⁻: in CCSD(T) the triplet, at the neutral's structure, is 0.06 eV below the relaxed quintet that is given, in electronic energy. The methods disagree on the spin of RuCp⁻: the triplet is lower in B2GP-PLYP-D3(BJ), by up to 0.09 eV. The relaxed RuCp⁻ is taken as the quintet in every method.", "ωB97M-V": 4.37, "PBE0-D3(BJ)": 4.33, "r²SCAN-D4": 4.39, "B2GP-PLYP-D3(BJ)": 4.62, "CCSD(T)": 4.52}, {"ωB97M-V": 2.58, "PBE0-D3(BJ)": 2.54, "r²SCAN-D4": 2.6, "B2GP-PLYP-D3(BJ)": 2.42, "CCSD(T)": 2.69}, {"note": "The methods disagree on the spin of SiCp⁻: the triplet is lower in r²SCAN-D4, by up to 0.04 eV. The relaxed SiCp⁻ is taken as the singlet in every method.", "ωB97M-V": 3.95, "PBE0-D3(BJ)": 3.86, "r²SCAN-D4": 3.85, "B2GP-PLYP-D3(BJ)": 3.91, "CCSD(T)": 3.72}]}]}